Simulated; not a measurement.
{"formula": "Mo4InGaC2", "space_group": "P-6m2", "property": "plasma frequency and Fermi velocity", "method": {"name": "r²SCAN", "program": "The DFT code and BoltzTraP2 26.3.1", "known_error": "In our tests on 28 metals, its plasma frequencies missed the measured ones by 13% in the median and were mostly too high, most of all in the magnets Fe and FeSn, at 1.7 and 2.6 times the measured."}, "notes": ["BoltzTraP2 interpolated the bands from 144 irreducible k-points. The sums over the Fermi surface are at 300 K, without spin–orbit coupling. The plasma frequency is Drude's, unscreened. All electrons are taken to have one mean free path λ, which isn't calculated. Correlations that make electrons heavier are left out."], "structure": {"cell": {"a": 3.094, "c": 13.443}, "sites": [["Mo", "2g", 0, 0, 0.3463], ["Mo", "2h", "1/3", "2/3", 0.1771], ["In", "1a", 0, 0, 0], ["Ga", "1d", "1/3", "2/3", 0.5], ["C", "2i", "2/3", "1/3", 0.2603]], "relaxed_in": "r²SCAN", "starting_structure": "a calculated one from the Open Quantum Materials Database"}, "values": {"plasma_frequency_eV": 4.7, "rms_fermi_velocity_1e5_m_per_s": 4.47, "resistivity_times_mean_free_path_1e-16_ohm_m2": 10.6, "lowest_plasma_frequency_eV": 1.79, "highest_plasma_frequency_eV": 5.61, "resistivity_times_mean_free_path_along_best_axis_1e-16_ohm_m2": 7.52, "resistivity_times_mean_free_path_along_worst_axis_1e-16_ohm_m2": 61.5}, "ground_state": {"method": "r²SCAN", "program": "dft", "energy_above_hull_meV_per_atom": 78, "magnetic_order": "none"}, "notes_on_the_results": {"notes": ["The plasma frequency is 5.61 eV in the ab plane and 1.79 along c, with a root mean square of 4.70. On their own k-mesh, these sums have 0.59 states per eV and atom at the Fermi level.", "The resistivity times λ is 7.52 × 10⁻¹⁶ Ω m² in the ab plane and 61.5 along c, with a harmonic mean of 10.6."]}, "run_times": {"this_property": ["r²SCAN single point with band energies, 2 runs (8 atoms, 507 k-points): 14 s (bands at 81 k-points) and 18 s (bands at 144 k-points) on 4 vCPUs (AMD EPYC).", "r²SCAN single point with band energies (8 atoms, 507 k-points, bands at 320 k-points): 14 s on 16 vCPUs (AMD EPYC).", "BoltzTraP2, band interpolation and Boltzmann transport, 2 runs (8 atoms, 6 bands): 4 s (81 irreducible k-points) and 4 s (144 irreducible k-points) on 4 vCPUs (Intel Xeon).", "Together these used 6.4 vCPU-minutes."]}}